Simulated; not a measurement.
{"formula": "Sr2AlSbSe5", "space_group": "Cmc2_1", "property": "Bader charges", "method": {"name": "r²SCAN+rVV10, with Bader's analysis of the density", "program": "our DFT code", "known_error": "In our tests on over 100 crystals, our DFT code's and VASP's mean charges of an element differed by 0.01 e in the median, and by about 0.3 e at most, in perchlorates, where our DFT code's match a calculation with all the electrons."}, "notes": ["Sites are numbered by element in the order of the structure's list, and are given only where an element's atoms differ by 0.05 e or more.", "A Bader charge is not an oxidation state: in a salt it's usually smaller, and in an alloy it also counts how the atoms share the space.", "Our own script averages the atoms' charges, and gives any maximum of the density on a bond between two like atoms of a non-metal or metalloid to those atoms.", "The values leave out spin–orbit coupling.", "The remaining notes are on the crystal's structure and ground state.", "The gap in r²SCAN+rVV10 is typically 20 to 30% too narrow, by our tests."], "values": {"mean_charges_e": {"Sr": 1.53, "Al": 2.2, "Sb": 1.05, "Se": -1.26}, "charges_of_unlike_sites_e": {"Se1": -1.43, "Se2": -1.01, "Se3": -1.24, "Se4": -1.13, "Se5": -1.49}, "mean_basin_volumes_Å3": {"Sr": 19.3, "Al": 6.3, "Sb": 22.6, "Se": 34.8}}, "structure": {"cell": {"a": 4.091, "b": 18.236, "c": 12.946}, "sites": [["Sr", "4a", 0, 0.1135, 0], ["Sr", "4a", 0, 0.1255, 0.3542], ["Al", "4a", 0, 0.4475, 0.2639], ["Sb", "4a", 0, 0.2042, 0.6499], ["Se", "4a", 0, 0.0246, 0.6668], ["Se", "4a", 0, 0.2866, 0.0016], ["Se", "4a", 0, 0.3202, 0.3137], ["Se", "4a", 0, 0.3472, 0.6753], ["Se", "4a", 0, 0.4928, 0.9242]], "relaxed_in": "r²SCAN+rVV10", "starting_structure": "a calculated one from the Alexandria database"}, "ground_state": {"method": "r²SCAN+rVV10", "program": "our DFT code", "energy_above_hull_meV_per_atom": 12, "magnetic_order": "none"}, "run_times": {"this_property": ["Our DFT code, r²SCAN+rVV10 single point with Bader charges (18 atoms, 80 k-points): 29 s on 16 vCPUs (AMD EPYC)."]}}